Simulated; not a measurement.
{"formula": "Sr2Pd4Ge3Si", "space_group": "P-4m2", "property": "orbital make-up of the electronic states", "method": {"name": "r²SCAN, with Löwdin's projections of the states", "program": "our DFT code", "known_error": "In our tests on 61 crystals, our DFT code and VASP agreed within 0.05 eV on a centre and 1 point on a share nine times in ten, but another choice of orbitals often changes a share by 10 to 60% of itself, and typically moves a centre by 0.1 eV, or by 0.3 for an early metal's d and 0.7 for a metal's p."}, "notes": ["Our DFT code projects the states on free atoms' orbitals, made orthogonal by Löwdin's method, and our own script averages over energy, so counts and shares are approximate.", "A shell's centre is the mean energy of the middle 80% of its filled states, over all its element's atoms, and its marks are the means around their 10% and 90% points. Its count includes its share of the bonds, so a formally empty shell has one too.", "Energies are from the Fermi level, and states are counted down to −12 eV, or −17 for Ge 4s, Ge 4p and Si 3p. A shell may have gaps between its marks, so its centre is a mean and needn't be a level. Weight in a distant band can pull a mark far out, and the centre too.", "Densities of states are of both spins, and are converged to about 5%, except beside narrow peaks and in dips. Those at the Fermi level are averaged over about 0.1 eV, so beside a steep edge they take in its tail.", "The rest of the states lies in shells that aren't named, such as most elements' outer s, or in no orbital, as between the atoms. Most metals' empty p shells aren't projected on, so their neighbours' counts and shares take in part of that weight.", "The empty d shell of Sr is projected on for the shares, and not for the counts.", "The d shell of Sr is wide enough to take in part of the neighbours' states, so its weight at the Fermi level can be too high."], "structure": {"cell": {"a": 4.358, "c": 10.258}, "sites": [["Sr", "2g", 0, 0.5, 0.2544], ["Pd", "1a", 0, 0, 0], ["Pd", "1b", 0.5, 0.5, 0], ["Pd", "2g", 0, 0.5, 0.6205], ["Ge", "1c", 0.5, 0.5, 0.5], ["Ge", "2g", 0, 0.5, 0.8743], ["Si", "1d", 0, 0, 0.5]], "relaxed_in": "r²SCAN", "starting_structure": "a calculated one from the Alexandria database"}, "values": {"filled_shells": {"Pd 4d": {"electrons_per_atom": 9.3, "centre_eV": -3.63, "lower_mark_eV": -5.1, "upper_mark_eV": -2.0}, "Ge 4s": {"electrons_per_atom": 1.5, "centre_eV": -8.74, "lower_mark_eV": -10.1, "upper_mark_eV": -2.5}, "Ge 4p": {"electrons_per_atom": 3.0, "centre_eV": -3.01, "lower_mark_eV": -5.3, "upper_mark_eV": -0.4}, "Si 3p": {"electrons_per_atom": 3.0, "centre_eV": -3.08, "lower_mark_eV": -6.4, "upper_mark_eV": -0.5}}, "states_at_the_fermi_level_per_eV_per_atom": 0.44, "mean_states_per_eV_per_atom_in_ranges_from_the_fermi_level": {"−1.5 to 0 eV": 0.49, "−0.3 to 0 eV": 0.48, "0 to 0.3 eV": 0.42, "0 to 1.5 eV": 0.39}, "shares_at_the_fermi_level_percent": {"Ge 4p": 36, "Pd 4d": 25, "Sr 4d": 18, "Si 3p": 9, "Ge 4s": 3, "the rest": 8}, "states_at_the_fermi_level_per_eV_per_atom_of_its_element": {"Sr 4d": 0.41, "Pd 4d": 0.27, "Ge 4s": 0.046, "Ge 4p": 0.53, "Si 3p": 0.42}}, "ground_state": {"method": "r²SCAN", "program": "our DFT code", "energy_above_hull_meV_per_atom": 33, "magnetic_order": "none"}, "notes_on_the_results": {"notes": ["Within 1.5 eV of the Fermi level the density of states, per eV and atom and averaged over about 0.1 eV, is highest (0.70) at −0.60 eV. Within 1.5 eV of the Fermi level it is lowest (0.26) at the upper end of that range."]}, "run_times": {"this_property": ["Our DFT code, r²SCAN single point with density of states, 2 runs (10 atoms, 256 k-points, 1,575-point k-mesh for the density of states): 33 s each on 16 vCPUs (AMD EPYC).", "Of these, the runs added for the analysis of the shells (methods run: r²SCAN) used 8.8 vCPU-minutes.", "Of these, the runs added for the analysis of the Fermi level (methods run: r²SCAN) used 8.8 vCPU-minutes.", "A calculation may also rest on runs that weren't added for it."]}}